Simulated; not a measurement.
{"formula": "Ca2AsP", "space_group": "R3m", "property": "relaxed structure and formation energy", "method": {"name": "r²SCAN+rVV10", "program": "dft"}, "notes": ["A learned potential took the relaxation's first steps, and DFT finished it. No distortion of lower symmetry was looked for, except any that an order of spins or orbitals brings, so the crystal may be unstable against one.", "The hull is built from a list of measured and predicted phases of these elements, in the same method. Most of those were relaxed by a learned potential and then loosely by DFT, which in a few left the potential's cell as it was.", "A label such as Ca1 counts that element's sites, in the structure's order.", "The formation energy is relative to fcc Ca, grey As and black P (measured enthalpies usually start from red P or else from white P, which lies higher)."], "caution": "Some of these results are doubtful; see the notes after them.", "values": {"formation_energy_eV_per_atom": -1.203, "energy_above_hull_meV_per_atom": 87, "cohesive_energy_eV_per_atom": 3.96, "band_gap_eV": 0.19, "gap_is_direct": false, "least_direct_gap_eV": 0.51, "density_g_per_cm3": 3.06, "volume_Å3_per_atom": 25.25, "magnetic_order": "none", "dimensions_of_bonding": 3, "is_polar": true, "nearest_neighbours_Å": {"As–P": 2.47, "Ca–P": 2.82, "Ca–As": 2.91}, "neighbours": {"Ca1": "3 P at 2.82 Å and 3 As at 2.96 Å", "Ca2": "6 As (3 at 3.05 and 3 at 3.16 Å) [distorted CaAs₆ trigonal prism]", "Ca3": "6 P at 3.04 Å [CaP₆ octahedron, angles 84 to 96°]", "Ca4": "3 P at 2.85 Å and 3 As at 2.91 Å", "As1 and As2": "1 P at 2.47 to 2.49 Å and 6 Ca at 2.91 to 3.16 Å", "P1 and P2": "1 As at 2.47 to 2.49 Å and 6 Ca at 2.82 to 3.04 Å"}, "shortest_distances_of_other_pairs_Å": {"Ca–Ca": 3.2}, "lowest_mixture_of_other_formulas": [{"formula": "CaAs", "space_group": "P-62m", "share_of_atoms": 0.5, "formation_energy_eV_per_atom": -1.292, "structure_is_from": "the Materials Project"}, {"formula": "CaP", "space_group": "P-62m", "share_of_atoms": 0.5, "formation_energy_eV_per_atom": -1.288, "structure_is_from": "the Materials Project"}], "energy_above_that_mixture_meV_per_atom": 87}, "structure": {"cell": {"a": 4.507, "c": 34.437}, "sites": [["Ca", "3a", 0, 0, 0], ["Ca", "3a", 0, 0, 0.0929], ["Ca", "3a", 0, 0, 0.2561], ["Ca", "3a", 0, 0, 0.51], ["As", "3a", 0, 0, 0.7074], ["As", "3a", 0, 0, 0.8055], ["P", "3a", 0, 0, 0.6349], ["P", "3a", 0, 0, 0.8772]], "relaxed_in": "r²SCAN+rVV10", "before_relaxation": {"source": "a calculated one from the Alexandria database", "space_group": "R3m", "cell": {"a": 4.542, "c": 34.654}, "sites": [["Ca", "3a", 0, 0, 0], ["Ca", "3a", 0, 0, 0.0933], ["Ca", "3a", 0, 0, 0.2563], ["Ca", "3a", 0, 0, 0.5105], ["As", "3a", 0, 0, 0.7079], ["As", "3a", 0, 0, 0.8055], ["P", "3a", 0, 0, 0.6351], ["P", "3a", 0, 0, 0.8777]]}}, "notes_on_the_results": {"notes": ["With a gap as narrow as this crystal's, r²SCAN+rVV10 can put the wrong valley lowest, as it does in Ge.", "Through their 3 P, Ca1 and Ca4 each share edges with 3 Ca, and corners with 9 Ca (Ca–P–Ca 104 to 173°). Through its 6 P, Ca3 shares edges with 12 Ca, and corners with 6 Ca (Ca–P–Ca 172 to 173°). That count leaves out As.", "Another structure of this formula, one from Alexandria in space group P-6m2, lies 69 meV per atom below the crystal. That structure has a formation energy of −1.273 eV per atom and 24.9 Å³ per atom, and is listed with 8 atoms in its primitive cell. On its own mesh of k-points, that structure's gap is 0.4 eV in r²SCAN+rVV10 (a full calculation, which looks between those k-points, may find it up to 1 eV narrower, or closed).", "No moments survive from a start with parallel spins.", "The band gap is indirect, from the zone-boundary point k = (0, 0, 1.5) to Γ. At their nearest, the two edges' k-points lie 0.27 Å⁻¹ apart. The least direct gap lies at Γ. Here k is in the reciprocal axes of the conventional cell.", "In r²SCAN+rVV10, a gap as narrow as this crystal's is often half the real one, or less."], "on_the_method": {"known_error": "On compounds with a large volume per atom in our tests, it missed measured formation enthalpies by 0.06 eV per atom and volumes by 1.7% on average. Its competing phases and elements may have used any of our builds. Put on one zero, their energies agreed within 0.13 meV per atom in nine of ten, but about one magnetic run in fifty ended in another state."}}, "run_times": {"relaxation_and_ground_state": ["The learned potential PET-MAD, first guess at the structure, which DFT may not use (8 atoms): 17 s on 4 vCPUs (AMD EPYC).", "r²SCAN+rVV10 single point, 4 runs (8 atoms): from 6 s (100 k-points, light settings) to 12 s (242 k-points) on 4 vCPUs (Intel Xeon), summing to 40 s.", "r²SCAN+rVV10 relaxation (8 atoms, 100 k-points, 5 steps): 17 s on 4 vCPUs (Intel Xeon).", "r²SCAN+rVV10 single point with band energies (8 atoms, 121 k-points, bands at 88 k-points): 9 s on 16 vCPUs (Intel Xeon).", "r²SCAN+rVV10 single point with band energies (8 atoms, 121 k-points, bands at 13 k-points): 10 s on 4 vCPUs (Intel Xeon).", "Together these used 8.0 vCPU-minutes."]}}